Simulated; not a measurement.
{"formula": "Tb2SnI2", "space_group": "R-3m", "property": "Mössbauer parameters", "of": {"nucleus": "119Sn"}, "method": {"name": "r²SCAN+rVV10", "program": "our DFT code", "known_error": "In our tests its isomer shifts missed 27 measured ones by 0.12 mm/s on average, and its splittings were typically a quarter off, and too large for tin(II)."}, "notes": ["The parameters are for atoms at rest. Velocities are for the γ ray of 23.87 keV. The splitting has the sign of eQVzz, for the excited level's tabulated quadrupole moment Q of −132 mb (Stone, IAEA, INDC(NDS)-0833, 2021).", "The isomer shift is against CaSnO₃ or SnO₂, from the density at the nucleus by a straight line that is fitted to the measured shifts of 27 sites. How well it ranks similar crystals hasn't been tested. Any hyperfine field from the 4f moments of Tb is left out.", "Spin–orbit coupling is left out, which can move the gradients at and beside Sn and I. In our tests it moved some heavy elements' by next to nothing, and Bi's in Bi₂Se₃ by over half.", "The remaining notes are on the crystal's structure and ground state.", "Tb is calculated as trivalent, with its 4f electrons held in the core, so their moment and levels are left out. Its PAW file is pslibrary's, regenerated with an added f projector that was set by agreement with VASP.", "The ground state's values with spin–orbit coupling are our DFT code's without it, plus the changes that VASP finds in r²SCAN, since our DFT code can't add it with our PAW files that hold 4f electrons in the core."], "caution": "The crystal's structure or ground state is in some doubt; see the notes after the results.", "structure": {"cell": {"a": 4.362, "c": 31.856}, "sites": [["Tb", "6c", 0, 0, 0.3865], ["Sn", "3a", 0, 0, 0], ["I", "6c", 0, 0, 0.2197]], "relaxed_in": "r²SCAN+rVV10", "starting_structure": "a calculated one, made by putting other elements into a structure from the Materials Project or the Crystallography Open Database and relaxing it with the learned potential PET-OMat"}, "values": {"sites": {"Sn": {"isomer_shift_mm_per_s": 1.86, "quadrupole_splitting_mm_per_s": 0.06, "Vzz_1e21_V_per_m2": -0.71, "asymmetry": 0, "Vzz_axis": "along c"}}}, "ground_state": {"method": "r²SCAN+rVV10", "program": "our DFT code", "energy_above_hull_meV_per_atom": 0, "magnetic_order_without_4f_moments": "none"}, "notes_on_the_results": {"notes": ["By Löwdin's projections, Sn's valence shell holds 1.38 s and 3.42 p electrons, of which the p orbital along the axis of Vzz holds 1.18 electrons, and the two across it 1.12 each on average. These counts move charge from anions to cations, so they compare only between sites with like neighbours, and to about 0.03 electron. In our tests an imbalance of under 0.2 electron followed the gradient poorly. In a few test crystals an s electron was worth about +3.6 mm/s of shift, and a p electron −0.4.", "The remaining notes are on the crystal's structure and ground state.", "In r²SCAN+rVV10, a gap as narrow as this crystal's is often half the real one, or less."]}, "run_times": {"this_property": ["Our DFT code, r²SCAN+rVV10 single point with electric field gradients, 2 runs (5 atoms): 15 s (1,250 k-points) and 20 s (2,700 k-points) on 16 vCPUs (Intel Xeon).", "Our DFT code, r²SCAN+rVV10 single point (5 atoms, 675 k-points): 25 s on 4 vCPUs (Intel Xeon).", "Together these used 11 vCPU-minutes."]}}